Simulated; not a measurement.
{"formula": "Sn4GeTe4Se", "space_group": "R3m", "property": "dielectric response", "method": {"name": "r²SCAN perturbation theory for the field, and r²SCAN+rVV10 finite displacements for the vibrations, at 0 K", "program": "dft", "known_error": "In our tests against measurements, in r²SCAN, electronic permittivities of main-group and closed-shell compounds were typically 4% too high (65 crystals), and static ones over 40 were from 6 to 130% too high, the largest worst (8, mostly measured at room temperature)."}, "notes": ["The indices and the reflectance, at normal incidence, hold well below the gap and above the vibrations, and the polarisability is by Clausius and Mossotti's relation. A single permittivity is a mean over directions, and the single index and the reflectance follow from the mean electronic permittivity. The principal indices are listed lowest first, and the birefringence is their spread.", "Tensors have x along a and y in the plane of a and b, and a Born tensor is that of the atom at its site's listed position, with a row for each direction of the field. An element's sites are numbered in the structure's order.", "The listed frequencies are harmonic, at Γ and transverse, with each degenerate set given once. Stability away from Γ wasn't calculated.", "The static permittivity is for a cell that keeps its shape, so it leaves out any part from a piezoelectric strain.", "The remaining notes are on the crystal's structure and ground state.", "The ground state's two gaps alone don't show whether spin–orbit coupling has inverted the bands.", "With spin–orbit coupling a gap in r²SCAN+rVV10 is usually too narrow, unless the bands are inverted, so it needn't be nearer the real one than the gap without."], "caution": "Some of these results are doubtful; see the notes after them.", "structure": {"cell": {"a": 4.357, "c": 54.724}, "sites": [["Sn", "3a", 0, 0, 0], ["Sn", "3a", 0, 0, 0.1933], ["Sn", "3a", 0, 0, 0.4033], ["Sn", "3a", 0, 0, 0.5966], ["Ge", "3a", 0, 0, 0.8021], ["Te", "3a", 0, 0, 0.1089], ["Te", "3a", 0, 0, 0.3023], ["Te", "3a", 0, 0, 0.7056], ["Te", "3a", 0, 0, 0.899], ["Se", "3a", 0, 0, 0.501]], "relaxed_in": "r²SCAN+rVV10", "starting_structure": "a calculated one from the Materials Project"}, "values": {"static_permittivity": 318, "electronic_permittivity": 40.4, "ionic_permittivity": 277, "refractive_index": 6.36, "principal_refractive_indices": [6.097, 6.484, 6.484], "birefringence": 0.387, "reflectance_below_the_gap": 0.53, "electronic_polarisability_Å3_per_formula_unit": 66.5, "static_permittivity_tensor": [[435, 0, 0], [0, 435, 0], [0, 0, 83.5]], "electronic_permittivity_tensor": [[42.0, 0, 0], [0, 42.0, 0], [0, 0, 37.2]], "born_charges_e": [{"site": "Sn1", "mean": 5.7, "tensor": [[5.95, 0, 0], [0, 5.95, 0], [0, 0, 5.2]]}, {"site": "Sn2", "mean": 5.93, "tensor": [[6.4, 0, 0], [0, 6.4, 0], [0, 0, 4.99]]}, {"site": "Sn3", "mean": 5.68, "tensor": [[5.93, 0, 0], [0, 5.93, 0], [0, 0, 5.18]]}, {"site": "Sn4", "mean": 5.66, "tensor": [[5.91, 0, 0], [0, 5.91, 0], [0, 0, 5.17]]}, {"site": "Ge", "mean": 6.05, "tensor": [[6.86, 0, 0], [0, 6.86, 0], [0, 0, 4.43]]}, {"site": "Te1", "mean": -5.45, "tensor": [[-6.12, 0, 0], [0, -6.12, 0], [0, 0, -4.13]]}, {"site": "Te2", "mean": -5.66, "tensor": [[-5.93, 0, 0], [0, -5.93, 0], [0, 0, -5.13]]}, {"site": "Te3", "mean": -5.72, "tensor": [[-5.93, 0, 0], [0, -5.93, 0], [0, 0, -5.32]]}, {"site": "Te4", "mean": -5.55, "tensor": [[-5.82, 0, 0], [0, -5.82, 0], [0, 0, -5.02]]}, {"site": "Se", "mean": -6.64, "tensor": [[-7.27, 0, 0], [0, -7.27, 0], [0, 0, -5.37]]}], "infrared_active_frequencies_cm-1": [26, 38, 51, 51, 53, 62, 63, 87, 90, 95, 101, 102, 114, 127, 145, 145, 152, 157], "permittivity_that_each_adds": [154, 2.0, 0.02, 93.8, 0.01, 0.41, 10.8, 0.89, 14.0, 0.46, 0.2, 0.02, 0.02, 0.0, 0.0, 0.0, 0.03, 0.04], "other_optical_frequencies_cm-1": [], "highest_polar_longitudinal_frequency_cm-1": 157}, "ground_state": {"method": "r²SCAN+rVV10", "program": "dft", "energy_above_hull_meV_per_atom": 28, "magnetic_order": "none"}, "notes_on_the_results": {"notes": ["The least direct gap is only 0.34 eV in r²SCAN+rVV10, whose gaps are usually too narrow, so the electronic permittivity and the figures that grow with it may be too large. In our tests r²SCAN's ε∞ was 7% above measurement in GaAs, but 29% in Cu₂O, whose band edge has d states.", "Of the 277 that the ions add to the mean permittivity, 154 comes from the vibration at 26 cm⁻¹ (kinetic energy 41% Ge, 30% Te and 22% Sn) and 93.8 from that at 51 cm⁻¹ (45% Sn, 30% Te and 18% Se). The polar vibrations' mean frequency, weighted by what each adds and taken over inverse squares, is 32 cm⁻¹.", "The lowest optical vibration's kinetic energy is 41% Ge, 30% Te and 22% Sn, and the highest one's 63% Ge and 29% Te.", "Spin–orbit coupling more than halves the gap in r²SCAN+rVV10, so these values, which leave it out, may be far off.", "With so narrow a gap the electronic permittivity can be far off.", "The remaining notes are on the crystal's structure and ground state.", "In r²SCAN+rVV10, a gap as narrow as this crystal's is often half the real one, or less."]}, "run_times": {"this_property": ["r²SCAN+rVV10 finite-difference Γ-point phonons with their ground state, 2 runs (10 atoms): 66 s (169 k-points) and 6.5 min (675 k-points) on 16 vCPUs (AMD EPYC).", "r²SCAN DFPT permittivity and Born charges with their ground state (10 atoms, 169 k-points, 675-point k-mesh for the density and further k-points of its own for the field's response): 14 s on one H100 GPU.", "Together these used 2.0 vCPU-hours and 14 s of an H100."]}}